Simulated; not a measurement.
{"formula": "Cu2ZnGaTe4", "space_group": "I-42m", "property": "surface energy and work function", "of": {"face": "(1 0 1)", "terminations": ["half a plane of Zn, with Te at 0.63 Å beneath it as cut", "half a plane of Zn, with Te at 0.63 Å beneath it as cut"]}, "method": {"name": "r²SCAN+rVV10 on a slab", "program": "dft", "known_error": "In our r²SCAN tests, work functions were 0.2 eV too low on average and up to 0.7 (37 faces of 16 crystals), and five elements' mean surface energies within 21% of measurement; compounds' are untested."}, "notes": ["The surface stress is rough: in our test on one face of a metal, it went from 0.8 to 1.9 N/m with the mesh and the thickness.", "The cut leaves half of one plane on each side, and a face that ends in a whole plane can have very different values.", "The cut breaks 5.0 Cu–Te (2.54 Å) and 5.0 Zn–Te (2.62 Å) bonds per nm², for the two new faces together.", "The slab's two sides end in the same planes, but their atoms may lie differently, so its energy and stress are their means, and any pair of numbers has one for each.", "The slab is bare and stoichiometric. A learned potential (PET-OMat) chose its cut and starting positions, from which r²SCAN+rVV10 relaxed it, with its middle held. A reconstruction may have been missed, and no other thickness was tried.", "The values leave out spin–orbit coupling."], "caution": "Some of these results are doubtful; see the notes after them.", "structure": {"cell": {"a": 5.938, "c": 12.036}, "sites": [["Cu", "4d", 0, 0.5, 0.25], ["Zn", "2a", 0, 0, 0], ["Ga", "2b", 0, 0, 0.5], ["Te", "8i", 0.2497, 0.2497, 0.131]], "relaxed_in": "r²SCAN+rVV10", "starting_structure": "a calculated one from the Alexandria database", "slab": {"atoms": 48, "thickness_A": 16.0, "surface_cell": {"a": 7.34, "b": 11.15, "gamma": 103.1}}}, "values": {"mean_surface_energy_J_per_m2": 0.61, "work_function_eV": [5.02, 5.2], "mean_tensile_surface_stress_averaged_over_directions_N_per_m": 0.3, "outer_atoms_move_out_from_slab_middle_A": [{"Zn": -2.02}, {"Zn": -2.06}]}, "ground_state": {"method": "r²SCAN+rVV10", "program": "dft", "energy_above_hull_meV_per_atom": 13, "magnetic_order": "none"}, "notes_on_the_results": {"notes": ["Relaxing forms new Cu–Zn bonds of 2.51 Å.", "It moves Zn atoms by up to 2.2 Å, so the values are of a face that has rearranged, and may no longer end as it was cut.", "Another cut of this face gives 0.65 J/m², as the mean of its two sides.", "Another cut of this face gives 0.61 J/m²."]}, "run_times": {"this_property": ["The learned potential PET-OMat, first guess at the structure, which DFT may not use (8 atoms): 7 s on 4 vCPUs (AMD EPYC).", "The learned potential PET-OMat, screening and relaxations of candidate slabs, 3 runs (at most 112 atoms): from 59 s (1 face) to 4.8 min (13 faces) on 16 vCPUs (AMD EPYC), summing to 7.1 min.", "r²SCAN+rVV10 relaxation in a fixed cell, 5 runs (cell with vacuum): from 1.8 min (24 atoms, 25 k-points, 5 steps) to 3.5 min (48 atoms, 20 k-points, 11 steps) on 16 vCPUs, summing to 13 min.", "r²SCAN+rVV10 single point, 10 runs: from 18 s (8 atoms, 1,024 k-points) to 4.5 min (48 atoms, 40 k-points, cell with vacuum) on 16 vCPUs (Intel Xeon), summing to 18 min.", "Together these used 10 vCPU-hours.", "These runs were for 5 cuts of its faces together."]}}